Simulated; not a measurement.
{"formula": "Mn3P", "space_group": "I-4", "property": "Bader charges", "method": {"name": "r²SCAN, with Bader's analysis of the density", "program": "our DFT code", "known_error": "In our tests on over 100 crystals, our DFT code's and VASP's mean charges of an element differed by 0.01 e in the median, and by about 0.3 e at most, in perchlorates, where our DFT code's match a calculation with all the electrons."}, "notes": ["Sites are numbered by element in the order of the structure's list, and are given only where an element's atoms differ by 0.05 e or more.", "A Bader charge is not an oxidation state: in a salt it's usually smaller, and in an alloy it also counts how the atoms share the space.", "Our own script averages the atoms' charges, and gives any maximum of the density on a bond between two like atoms of a non-metal or metalloid to those atoms.", "Electrons between the atoms, as in an electride, count as an atom's unless the density has a maximum there.", "The remaining notes are on the crystal's structure and ground state.", "A real form can lie above another if it is made at high pressure or temperature. DFT can also misrank two forms, as r²SCAN puts rutile above anatase, and hcp Co above bcc.", "A non-collinear magnetic order, of which none was calculated, may be lower.", "r²SCAN can give a metal moments that are too large, or that the real one lacks, and can choose the wrong order.", "r²SCAN's large moments on Mn made several metals' volumes over 5% too large in our tests."], "caution": "The crystal's structure or ground state is in some doubt; see the notes after the results.", "values": {"mean_charges_e": {"Mn": 0.45, "P": -1.35}, "charges_of_unlike_sites_e": {"Mn1": 0.59, "Mn2": 0.36, "Mn3": 0.4}, "mean_basin_volumes_Å3": {"Mn": 11.9, "P": 16.7}}, "structure": {"cell": {"a": 9.478, "c": 4.671}, "sites": [["Mn", "8g", 0.0327, 0.1439, 0.2382], ["Mn", "8g", 0.0794, 0.6054, 0.0075], ["Mn", "8g", 0.178, 0.7188, 0.4931], ["P", "8g", 0.0414, 0.2038, 0.7359]], "relaxed_in": "r²SCAN", "starting_structure": "a measured one from the Crystallography Open Database"}, "ground_state": {"method": "r²SCAN", "program": "our DFT code", "energy_above_hull_meV_per_atom": 24, "magnetic_order": "antiferromagnetic"}, "notes_on_the_results": {"notes": ["The remaining notes are on the crystal's structure and ground state.", "Its volume ends 8% larger than in the measured structure from which it began, which is beyond the usual error.", "Another structure of this formula, one built by analogy with a form of V₃P, in space group P4_2/n, lies 21 meV per atom below the crystal."]}, "run_times": {"this_property": ["Our DFT code, r²SCAN single point with Bader charges (32 atoms, 324 k-points, spin-polarised): 2.8 min on 16 vCPUs (AMD EPYC)."]}}